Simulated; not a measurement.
{"formula": "Na3Sb", "space_group": "Fm-3m", "property": "relaxed structure and formation energy", "method": {"name": "r²SCAN+rVV10", "program": "dft", "known_error": "On compounds with a large volume per atom in our tests, it missed measured formation enthalpies by 0.06 eV per atom and volumes by 1.7% on average. Its competing phases and elements may have used one too. Put on one zero, their energies agreed within 0.13 meV per atom in nine of ten, but about one magnetic run in fifty ended in another state."}, "notes": ["A learned potential took the relaxation's first steps, and DFT finished it. No distortion of lower symmetry was looked for, except any that an order of spins or orbitals brings, so the crystal may be unstable against one.", "The values with spin–orbit coupling rest on a further run, with no atom moved. All the others leave it out.", "The hull is built from a list of measured and predicted phases of these elements, in the same method. Most of those were relaxed by a learned potential and then loosely by DFT, which in a few left the potential's cell as it was.", "A label such as Na1 counts that element's sites, in the structure's order.", "The formation energy is relative to bcc Na and rhombohedral Sb.", "Without spin–orbit coupling, a narrow gap in r²SCAN+rVV10 of a compound of Sb, Te, Hg or Tl can be too wide as well as too narrow.", "With spin–orbit coupling a gap in r²SCAN+rVV10 is usually too narrow, so it needn't be nearer the real one than the gap without."], "values": {"formation_energy_eV_per_atom": -0.546, "energy_above_hull_meV_per_atom": 15, "cohesive_energy_eV_per_atom": 2.09, "band_gap_eV": 1.17, "gap_is_direct": true, "least_direct_gap_eV": 1.17, "density_g_per_cm3": 3.09, "volume_Å3_per_atom": 25.61, "magnetic_order": "none", "formation_energy_with_spin_orbit_eV_per_atom": -0.546, "band_gap_with_spin_orbit_eV": 1.0, "least_direct_gap_with_spin_orbit_eV": 1.0, "dimensions_of_bonding": 3, "is_polar": false, "nearest_neighbours_Å": {"Na–Na": 3.22, "Na–Sb": 3.22}, "neighbours": {"Na1": "8 Na at 3.22 Å and 6 Sb at 3.71 Å", "Na2": "4 Sb at 3.22 Å and 10 Na (4 at 3.22 and 6 at 3.71 Å)", "Sb": "14 Na (8 at 3.22 and 6 at 3.71 Å)"}, "lowest_mixture_of_other_formulas": [{"formula": "Na27Sb10", "space_group": "C2/m", "share_of_atoms": 0.925, "formation_energy_eV_per_atom": -0.516, "structure_is_by_analogy": true}, {"formula": "Na", "share_of_atoms": 0.075}], "energy_above_that_mixture_meV_per_atom": -69}, "measured": ["Measured on Na3Sb (α, P63/mmc): band gap 1.1 eV.", "Measured on Na3Sb (hexagonal, P63/mmc): band gap 1.1 eV (n-type photocathode).", "Measured on Na3Sb (hexagonal, P63/mmc): density 2.68 g/cm³ (calculated from X-ray cell).", "Measured on Na3Sb (Na3As type, P63/mmc): density 2.67 g/cm³.", "Measured on Na3Sb (hexagonal, P63/mmc): density 2.67 g/cm³ (calculated density).", "Measured on Na3Sb (P63/mmc): formation enthalpy -219.5 kJ/mol (298 K).", "Measured on Na3Sb (P63/mmc): formation enthalpy -200 kJ/mol (298 K, thermochemical tables).", "Measured on Na3Sb (P63/mmc): formation enthalpy -200 kJ/mol.", "Measured on Na3Sb (P63/mmc): volume 29.48 Å³/atom (diffraction)."], "structure": {"cell": {"a": 7.427}, "sites": [["Na", "4a", 0, 0, 0], ["Na", "8c", 0.25, 0.25, 0.25], ["Sb", "4b", 0.5, 0.5, 0.5]], "relaxed_in": "r²SCAN+rVV10", "before_relaxation": {"source": "a calculated one from the Materials Cloud three-dimensional crystals database, as copied in the data set Massive Atomic Diversity", "space_group": "Fm-3m", "cell": {"a": 7.455}, "sites": [["Na", "4a", 0, 0, 0], ["Na", "8c", 0.25, 0.25, 0.25], ["Sb", "4b", 0.5, 0.5, 0.5]]}}, "notes_on_the_results": {"notes": ["The crystal lies 15 meV per atom above another structure of this formula, a measured one (COD 1010292) in space group P6_3/mmc. That structure has a formation energy of −0.560 eV per atom and 29.0 Å³ per atom, and is listed with 8 atoms in its primitive cell. On its own mesh of k-points, that structure's gap is 1.0 eV in r²SCAN+rVV10 (a full calculation, which looks between those k-points, may find it up to 1 eV narrower, or closed).", "The relaxed crystal is itself among the listed phases, one built by analogy with a form of Na₃Bi.", "No moments survive from a start with parallel spins.", "The band gap is direct, at Γ."]}, "run_times": {"relaxation_and_ground_state": ["r²SCAN+rVV10 single point, 3 runs (4 atoms): from 4 s (7×7×7 k-mesh) to 8 s (5×5×5 k-mesh, spin-polarised) on 4 vCPUs (AMD EPYC), summing to 17 s.", "r²SCAN+rVV10 relaxation (4 atoms, 5×5×5 k-mesh, 4 steps): 5 s on 4 vCPUs (AMD EPYC).", "r²SCAN+rVV10 single point with band energies, 5 runs (4 atoms, 5×5×5 k-mesh): from 5 s (bands at 29 k-points) to 6 s (bands at 11 k-points) on 4 vCPUs (AMD EPYC), summing to 26 s.", "r²SCAN+rVV10+SOC single point with band energies (4 atoms, 4×4×4 k-mesh, bands at 8 k-points): 5 s on 4 vCPUs (AMD EPYC).", "r²SCAN+rVV10+SOC single point with band energies (4 atoms, 4×4×4 k-mesh, with a search for the band edges over many further k-points): 5 s on 16 vCPUs (AMD EPYC).", "Together these used 4.9 vCPU-minutes."]}}